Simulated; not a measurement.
{"formula": "Ba3Zr2S7", "space_group": "P4_2/mnm", "property": "the gap in a hybrid whose exact exchange follows the crystal's screening at every distance", "method": {"name": "a range-separated dielectric-dependent hybrid, starting from the crystal as relaxed in r²SCAN+rVV10", "program": "dft", "run_in": "DD-RSH-CAM with spin–orbit coupling", "in_general": "DD-RSH-CAM (Chen et al., 2018, Phys. Rev. Materials 2, 073803) has full exact exchange at short range, and at long range a share 1/ε∞, by r²SCAN. Elements beyond Ni bring spin–orbit coupling, except beside some lanthanides. Zero-point motion is omitted. On 37 semiconductors without O or Cu, at measured cells, its mean error was 0.16 eV, and plain HSE06's 0.22. Many oxides' gaps are 0.5 to 1 eV too wide. The DFT code gives the permittivity, the screening and the levels. Our own scripts fit the range, and find the band edges, taking levels between the k-mesh's points from a like hybrid of shorter range.", "caveats": ["Where a band edge is made of d levels whose shell isn't full, DD-RSH-CAM's gap can be far too wide: by 1 to 3 eV in the monoxides from MnO to NiO (Liu et al., 2020, J. Phys.: Condens. Matter 32, 015502). In our tests it is 0.7 eV too wide in TiO₂, whose shell is empty, and in LiCoO₂, whose cobalt has no moment, it is 6.5 eV where HSE06 gives 4.2."]}, "notes": ["Where a band edge is made of d levels whose shell isn't full, DD-RSH-CAM's gap can be far too wide: by 1 to 3 eV in the monoxides from MnO to NiO (Liu et al., 2020, J. Phys.: Condens. Matter 32, 015502). In our tests it is 0.7 eV too wide in TiO₂, whose shell is empty, and in LiCoO₂, whose cobalt has no moment, it is 6.5 eV where HSE06 gives 4.2."], "structure": {"cell": {"a": 7.094, "c": 25.373}, "sites": [["Ba", "4f", 0.2455, 0.2455, 0], ["Ba", "8j", 0.2624, 0.2624, 0.1813], ["Zr", "8j", 0.2506, 0.2506, 0.4002], ["S", "4e", 0, 0, 0.1111], ["S", "4e", 0, 0, 0.4176], ["S", "4g", 0.2087, 0.7913, 0], ["S", "8h", 0, 0.5, 0.0956], ["S", "8j", 0.2174, 0.2174, 0.3019]], "relaxed_in": "r²SCAN+rVV10", "starting_structure": "a measured one from the Crystallography Open Database"}, "values": {"band_gap_by_DD-RSH-CAM_in_eV": 1.88, "excess_of_the_least_direct_gap_over_the_band_gap_by_DD-RSH-CAM_in_eV": 0.07, "electronic_permittivity_by_r²SCAN": 6.94, "inverse_range_of_the_screening_in_Å⁻¹": 1.23}, "notes_on_the_results": {"notes": ["The DFT code calculated the crystal as relaxed in r²SCAN+rVV10, with no atom moved, and made its orbitals self-consistent in the dielectric-dependent hybrid DD-RSH-CAM. Here its share of exact exchange falls from 100% at short range to 14.4% at long range, and the rest is PBE's. The share is half way down when two electrons are 0.39 Å apart.", "The share at long range is the inverse of the electronic permittivity, which by perturbation theory in r²SCAN is 6.94, the mean of the principal values 6.46, 7.19 and 7.19.", "The inverse range, μ = 1.23 Å⁻¹, is fitted to the screening, as calculated at 2908 wavevectors in the random-phase approximation on r²SCAN's bands.", "Band gap in DD-RSH-CAM, with spin–orbit coupling: 1.88 eV, indirect, from M to Γ. The least direct gap is 1.96 eV, at Γ. Without the coupling the band gap is the same."]}, "run_times": {"this_calculation": ["r²SCAN DFPT permittivity and Born charges with their ground state (48 atoms, 18 k-points, further k-points of its own for the field's response): 3.0 min on 16 vCPUs (AMD EPYC).", "RPA@r²SCAN dielectric matrix at one q-point with its ground state (48 atoms, 2 k-points, 5,326 empty bands, 100 eV screening cutoff): 76 min on 16 vCPUs (Intel Xeon).", "DD-RSH-CAM single point (48 atoms, 9 k-points): 4.6 min on 32 vCPUs (AMD EPYC).", "DD-RSH-CAM's screened stand-in single point with band energies (48 atoms, 9 k-points, bands at 6 k-points): 9.2 min on 32 vCPUs (AMD EPYC).", "r²SCAN+SOC single point with band energies (48 atoms, 9 k-points, with a search for the band edges over many further k-points): 1.7 min on 16 vCPUs (Intel Xeon).", "DD-RSH-CAM+SOC single point (48 atoms, 9 k-points): 48 min on 32 vCPUs (AMD EPYC).", "DD-RSH-CAM's screened stand-in+SOC single point with band energies (48 atoms, 9 k-points, bands at 1 k-point): 2.4 h on 8 vCPUs (AMD EPYC).", "Together these used 74 vCPU-hours."]}}